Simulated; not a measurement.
{"formula": "Ba2CoF6", "space_group": "P-1", "property": "electric field gradients and quadrupole couplings", "method": {"name": "r²SCAN+U (U = 2.3 eV on Co)", "program": "dft", "known_error": "In our tests on 74 crystals, none a known magnet or with a U, 83 quadrupole couplings lay typically 10% from the measured ones, but small ones can be far off, and in four salts with nearly degenerate d orbitals Fe's Mössbauer splittings were mostly 1.6 to 3 times too large."}, "notes": ["The gradients are for atoms at rest. Vzz is the tensor's principal value of largest size. A coupling is the size of eQVzz/h, for the isotope's tabulated quadrupole moment Q (Stone, IAEA, INDC(NDS)-0833, 2021). A site's number counts its element's sites in the structure's order.", "The gradients are those of the magnetic state, whose order, uneven filling of the orbitals or slight distortion can give a site a gradient or an asymmetry that the structure's symmetry forbids. Where it makes a site's atoms differ, the largest is given. An NQR line leaves out the hyperfine field of that order, which would split it.", "The remaining notes are on the crystal's structure and ground state.", "The crystal's structure is within 0.1 Å of space group Cmce.", "In our tests on five chlorides and bromides, the gap in r²SCAN with a U was up to 1.5 eV too narrow. We have tested no fluoride, whose gap may be several eV too narrow.", "r²SCAN+U can choose the wrong magnetic order, or give one to a crystal that really has none.", "With a U, an order of the d orbitals can distort a crystal far more than it really does."], "caution": "The crystal's structure or ground state is in some doubt; see the notes after the results.", "structure": {"cell": {"a": 5.771, "b": 5.772, "c": 8.658, "alpha": 109.36, "beta": 90.04, "gamma": 90.17}, "sites": [["Ba", "2i", 0.0014, 0.3468, 0.6961], ["Ba", "2i", 0.4995, 0.1516, 0.3018], ["Co", "1a", 0, 0, 0], ["Co", "1e", 0.5, 0.5, 0], ["F", "2i", 0.0017, 0.1195, 0.2403], ["F", "2i", 0.1982, 0.6982, 0], ["F", "2i", 0.2499, 0.5017, 0.4997], ["F", "2i", 0.2505, 0.0013, 0.5001], ["F", "2i", 0.3055, 0.1931, 0.9974], ["F", "2i", 0.4994, 0.3816, 0.7599]], "relaxed_in": "r²SCAN+U (U = 2.3 eV on Co)", "starting_structure": "a guess, made by putting other elements into another crystal's structure, and relaxing or resizing it with learned potentials"}, "values": {"sites": {"Ba1": {"Vzz_1e21_V_per_m2": 2.85, "asymmetry": 0.38, "isotope": "137Ba", "quadrupole_coupling_size_MHz": 16.2, "highest_NQR_line_MHz": 8.31}, "Ba2": {"Vzz_1e21_V_per_m2": 3.4, "asymmetry": 0.65, "isotope": "137Ba", "quadrupole_coupling_size_MHz": 19.4, "highest_NQR_line_MHz": 10.4}, "Co1": {"Vzz_1e21_V_per_m2": 9.64, "asymmetry": 0.39, "Vzz_axis": "at 64° to its shortest bond (to F)", "isotope": "59Co", "quadrupole_coupling_size_MHz": 97.9, "highest_NQR_line_MHz": 20.7}, "Co2": {"Vzz_1e21_V_per_m2": 9.64, "asymmetry": 0.39, "Vzz_axis": "at 65° to its shortest bond (to F)", "isotope": "59Co", "quadrupole_coupling_size_MHz": 97.9, "highest_NQR_line_MHz": 20.6}, "F1": {"Vzz_1e21_V_per_m2": 3.31, "asymmetry": 0.42}, "F2": {"Vzz_1e21_V_per_m2": 7.03, "asymmetry": 0.11}, "F3": {"Vzz_1e21_V_per_m2": 1.39, "asymmetry": 0.03}, "F4": {"Vzz_1e21_V_per_m2": 1.39, "asymmetry": 0.01}, "F5": {"Vzz_1e21_V_per_m2": 7.08, "asymmetry": 0.17}, "F6": {"Vzz_1e21_V_per_m2": 3.3, "asymmetry": 0.43}}}, "ground_state": {"method": "r²SCAN+U", "program": "dft", "energy_above_hull_meV_per_atom": 2, "magnetic_order": "ferrimagnetic"}, "notes_on_the_results": {"notes": ["By Löwdin's projections, Co1's d orbitals hold 7.20 electrons, and dxy + dx²−y² − (dxz + dyz)/2 − dz² is +0.32, with z along the axis of Vzz; Co2's d orbitals hold 7.20 electrons, and dxy + dx²−y² − (dxz + dyz)/2 − dz² is +0.31, with z along the axis of Vzz. These counts move charge from anions to cations, so they compare only between sites with like neighbours, and to about 0.03 electron. A positive imbalance makes Vzz more positive, but uneven p orbitals, which aren't counted, often outweigh it.", "The remaining notes are on the crystal's structure and ground state.", "The crystal's relaxation began in space group Cmce with 18 atoms in the primitive cell, and didn't keep that symmetry.", "Its opposed Co moments are equal, as in an antiferromagnet, and it counts as ferrimagnetic only because no symmetry relates their sites.", "The electrons with a U may settle in several states, and this is the lowest that a search found in this cell."]}, "run_times": {"this_property": ["r²SCAN+U single point with electric field gradients (18 atoms, 160 k-points, spin-polarised): 49 s on 16 vCPUs (AMD EPYC).", "r²SCAN+U single point (18 atoms, 160 k-points, spin-polarised): 56 s on 16 vCPUs (AMD EPYC).", "Together these used 28 vCPU-minutes."]}}